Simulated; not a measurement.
{"formula": "BiCoTeO6", "space_group": "P-31c", "property": "refractive index and optical absorption", "method": {"name": "r²SCAN+U by independent particles, moved to HSE06's gap, without excitons, local fields, phonons or spin–orbit coupling", "program": "dft", "known_error": "In our tests on 54 crystals with direct gaps over 1.2 eV, it missed the refractive index measured below the gap by 3% on average, while Abbe numbers were about a quarter too high, and absorption near the edge was often only half the measured."}, "notes": ["If p, d or f levels of Bi and Te form a band edge, spin–orbit coupling mixes them, which can brighten a weak or forbidden transition, though not one that parity forbids, and can shrink the spread between polarisations.", "The onsets share the error of HSE06's gap. In our tests on eight compounds of Cr, Fe, Co or Ni without moments, HSE06's gap was always wider than the measured one, by 0.5 to 2.3 eV, about as much as it lay above plain r²SCAN's.", "The remaining notes are on the crystal's structure and ground state.", "In a compound of low-spin Fe, Co or Ni without moments, the gap in r²SCAN+U can be too wide as well as too narrow.", "With spin–orbit coupling a gap in r²SCAN+U is usually too narrow, so it needn't be nearer the real one than the gap without."], "caution": "Some of these results are doubtful; see the notes after them.", "values": {"refractive_index_at_long_wavelengths": 2.24, "electronic_permittivity": 5.02, "refractive_index_at_589_nm": 2.34, "refractive_index_at_589_nm_by_polarisation": {"across c": 2.35, "along c": 2.31}, "birefringence_at_long_wavelengths": 0.039, "birefringence_at_589_nm": 0.044, "abbe_number": 17, "onset_of_direct_absorption_at_1_per_μm_eV": 3.41, "onset_above_band_gap_eV": 0.18, "onset_of_direct_absorption_at_10_per_μm_eV": 3.76, "direct_absorption_at_589_nm_per_μm": 0, "efficiency_of_an_ideal_solar_cell_0.5_μm_thick_by_direct_absorption_percent": 1.6}, "structure": {"cell": {"a": 5.06, "c": 10.075}, "sites": [["Bi", "2b", 0, 0, 0], ["Co", "2c", "1/3", "2/3", 0.25], ["Te", "2d", "2/3", "1/3", 0.25], ["O", "12i", 0.0029, 0.3726, 0.1442]], "relaxed_in": "r²SCAN+U (U = 2.3 eV on Co)", "starting_structure": "a calculated one from the Alexandria database"}, "ground_state": {"method": "r²SCAN+U", "program": "dft", "energy_above_hull_meV_per_atom": 0, "magnetic_order": "none"}, "notes_on_the_results": {"notes": ["Every transition is moved up by 0.95 eV, which makes the least direct gap 3.36 eV, as in HSE06. The band gap in HSE06 is 3.22 eV, and without phonons nothing is absorbed between the two.", "The transition across r²SCAN+U's least direct gap, at M, is weak: its Kane energy 2|p|²/m is 0.13 eV, as a mean over polarisations (0.19 across c and 0.00 along c). The first transition at that point whose mean Kane energy is 1 eV or more lies 2.16 eV higher.", "Some polarisation reaches 1 per μm at 3.39 eV, and at 3.47 eV all of them do, a spread of 0.08 eV. By axis, it is first reached at 3.39 eV across c and 3.47 eV along c.", "Up to 10 eV, the mean ε₂, smoothed by 0.1 eV, has 5 peaks, of which the lowest in energy and the most prominent are 3.5 at 4.3 eV, 5.7 at 5.4 eV, 6.9 at 6.4 eV and 7.6 at 7.4 eV.", "Spin–orbit coupling, which is left out, narrows the least direct gap by 0.23 eV, and may move the onsets by as much.", "If this gap lies between the filled and the empty d levels of Co, HSE06 may overstate it, since in pyrite it sets such levels over 1 eV farther apart than GW does (Zhang and Jiang, 2021, Front. Chem. 9, 747972). The onsets would then be too high, and the index too low."]}, "run_times": {"this_property": ["HSE06 single point with band energies (18 atoms, 48 k-points, bands at 1 k-point): 13 s on 16 vCPUs (AMD EPYC).", "r²SCAN+U single point with independent-particle optics (18 atoms, 256 k-points, 145 bands, k·p interpolation between the k-points): 85 s on 4 vCPUs (AMD EPYC).", "r²SCAN+U single point with independent-particle optics (18 atoms, 256 k-points, 1 k-point for the optics, 36 empty bands): 37 s on 4 vCPUs (AMD EPYC).", "Together these used 12 vCPU-minutes."]}}